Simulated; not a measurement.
{"formula": "Gd3WB7", "space_group": "Cmcm", "property": "orbital make-up of the electronic states", "method": {"name": "r²SCAN, with Löwdin's projections of the states", "program": "our DFT code", "known_error": "In our tests on 61 crystals, our DFT code and VASP agreed within 0.05 eV on a centre and 1 point on a share nine times in ten, but another choice of orbitals often changes a share by 10 to 60% of itself, and typically moves a centre by 0.1 eV, or by 0.3 for an early metal's d and 0.7 for a metal's p."}, "notes": ["Our DFT code projects the states on free atoms' orbitals, made orthogonal by Löwdin's method, and our own script averages over energy, so counts and shares are approximate.", "A shell's centre is the mean energy of the middle 80% of its filled states, over all its element's atoms, and its marks are the means around their 10% and 90% points. Its count includes its share of the bonds, so a formally empty shell has one too.", "r²SCAN puts Gd's filled 4f states about 3 eV too high, and its empty ones too low.", "Energies are from the Fermi level, and states are counted down to −12 eV, or −17 for Gd 5d, W 5d and B 2p. A shell may have gaps between its marks, so its centre is a mean and needn't be a level. Weight in a distant band can pull a mark far out, and the centre too.", "Densities of states are of both spins, and are converged to about 5%, except beside narrow peaks and in dips. Those at the Fermi level are averaged over about 0.1 eV, so beside a steep edge they take in its tail.", "The rest of the states lies in shells that aren't named, such as most elements' outer s, or in no orbital, as between the atoms. Most metals' empty p shells aren't projected on, so their neighbours' counts and shares take in part of that weight.", "The d shell of Gd is wide enough to take in part of the neighbours' states, so its weight in the filled states and at the Fermi level can be too high.", "These states are calculated without spin–orbit coupling, which would split Gd 4f and W 5d.", "The remaining notes are on the crystal's structure and ground state.", "r²SCAN can choose the wrong magnetic order in a metal."], "structure": {"cell": {"a": 3.479, "b": 16.181, "c": 9.542}, "sites": [["Gd", "4c", 0, 0.2453, 0.25], ["Gd", "8f", 0, 0.1063, 0.5625], ["W", "4c", 0, 0.0551, 0.25], ["B", "4c", 0, 0.4603, 0.25], ["B", "8f", 0, 0.273, 0.532], ["B", "8f", 0, 0.3648, 0.6469], ["B", "8f", 0, 0.4785, 0.5929]], "relaxed_in": "r²SCAN", "starting_structure": "a calculated one from the Materials Project"}, "values": {"filled_shells": {"Gd 5d": {"electrons_per_atom": 2.1, "centre_eV": -3.09, "lower_mark_eV": -8.5, "upper_mark_eV": -0.6}, "Gd 4f": {"electrons_per_atom": 7.0, "centre_eV": -4.3, "lower_mark_eV": -4.5, "upper_mark_eV": -4.1}, "W 5d": {"electrons_per_atom": 4.6, "centre_eV": -3.44, "lower_mark_eV": -8.4, "upper_mark_eV": -1.0}, "B 2p": {"electrons_per_atom": 2.4, "centre_eV": -3.71, "lower_mark_eV": -8.2, "upper_mark_eV": -1.3}}, "states_at_the_fermi_level_per_eV_per_atom": 0.17, "mean_states_per_eV_per_atom_in_ranges_from_the_fermi_level": {"−1.5 to 0 eV": 0.31, "−0.3 to 0 eV": 0.19, "0 to 0.3 eV": 0.26, "0 to 1.5 eV": 0.24}, "shares_at_the_fermi_level_percent": {"Gd 5d": 41, "B 2p": 29, "W 5d": 22, "Gd 4f": 3, "the rest": 5}, "states_at_the_fermi_level_per_eV_per_atom_of_its_element": {"Gd 5d": 0.26, "Gd 4f": 0.021, "W 5d": 0.42, "B 2p": 0.078}}, "ground_state": {"method": "r²SCAN", "program": "our DFT code", "energy_above_hull_meV_per_atom": 10, "magnetic_order": "antiferromagnetic"}, "notes_on_the_results": {"notes": ["Within 1.5 eV of the Fermi level the density of states, per eV and atom and averaged over about 0.1 eV, is highest (0.54) at the lower end of that range. Within 1.5 eV of the Fermi level it is lowest (0.17) at −0.05 eV."]}, "run_times": {"this_property": ["Our DFT code, r²SCAN single point with density of states (44 atoms, 120 k-points, 532-point k-mesh for the density of states, spin-polarised): 21 min on 16 vCPUs (AMD EPYC)."]}}